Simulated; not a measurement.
{"formula": "Zr0.5Ti0.5N", "space_group": "Fm-3m", "property": "random alloy", "of": {"alloy": "Zr1-xTixN", "x": 0.5}, "method": {"name": "r²SCAN on a special quasirandom cell of 60 atoms, at 0 K and without the entropy of mixing", "program": "The DFT code, and icet 4.0 for the arrangement", "known_error": "We have no test on such alloys, and in our tests on six alloys of two metals, the mixing energy missed the measured or fitted one by 17 meV per atom on average, and by 48 in Cu–Au."}, "notes": ["Neither end member was found to have moments, and the cell was calculated without spin.", "The distances are means over each shared site's 6 nearest atoms.", "The formation energy is relative to ω-Ti (lower in r²SCAN than its usual form), ω-Zr (lower in r²SCAN than its usual form) and N₂ molecules."], "structure": {"cell": {"a": 4.428}, "sites": [[{"Zr": 0.5, "Ti": 0.5}, "4a", 0, 0, 0], ["N", "4b", 0.5, 0.5, 0.5]], "relaxed_in": "r²SCAN", "starting_structure": "one between the relaxed ZrN and TiN, both begun in the structure of ZrN, which is a measured one from the Crystallography Open Database"}, "values": {"mixing_energy_meV_per_atom": 59.4, "interaction_parameter_eV_per_shared_site": 0.475, "formation_energy_eV_per_atom": -1.88, "density_g_per_cm3": 6.39, "volume_Å3_per_atom": 10.85, "volume_above_vegards_law_percent": 1.3, "mean_nearest_neighbour_distances_Å": {"Zr–N": 2.25, "Ti–N": 2.18}}, "ground_state": {"method": "r²SCAN", "program": "dft", "energy_above_hull_meV_per_atom": 59}, "notes_on_the_results": {"notes": ["The mixing energy takes the end members on the cell's own k-points, and would be 58.9 meV per atom with them on their usual meshes. In our tests on small cells of metals, the k-points left errors of up to 4 meV per atom in the mixing energy.", "The structure is the supercell's average, in ZrN's symmetry, and the atoms lie up to 0.10 Å from its sites. A learned potential took the relaxation's first steps, and DFT finished it.", "Another structure of this formula, one from the Materials Project in space group R-3m, lies 7 meV per atom below the crystal. That structure has a formation energy of −1.888 eV per atom and 10.8 Å³ per atom, and is listed with 4 atoms in its primitive cell. On its own mesh of k-points, that structure's gap is zero in r²SCAN."]}, "run_times": {"this_property": ["r²SCAN single point, 10 runs (2 atoms): from 1 s (13×13×13 k-mesh, light settings) to 6 s (4,500 k-points) on 4 vCPUs (AMD EPYC), summing to 33 s.", "r²SCAN single point (60 atoms, 150 k-points): 2.8 min on 16 vCPUs (Intel Xeon).", "r²SCAN relaxation, 4 runs (2 atoms): from 4 s (17×17×17 k-mesh, 4 steps) to 7 s (22×22×22 k-mesh, 3 steps) on 4 vCPUs (AMD EPYC), summing to 22 s.", "r²SCAN relaxation (60 atoms, 80 k-points, 5 steps): 8.0 min on 16 vCPUs (AMD EPYC).", "r²SCAN single point with band energies, 2 runs (2 atoms): 3 s (13×13×13 k-mesh, bands at 332 k-points) and 4 s (12×12×12 k-mesh, bands at 256 k-points) on 4 vCPUs.", "The learned potential PET-MAD, first guess at the structure, which DFT may not use (2 atoms): 12 s on 4 vCPUs (AMD EPYC).", "The learned potential PET-MAD, relaxations of the shaken end members, with the choice of their supercell (60 atoms): 31 s on 4 vCPUs (AMD EPYC).", "icet and the learned potential PET-MAD, search for a special quasirandom structure, and its relaxation to start DFT from (60 atoms): 28 s on 4 vCPUs (AMD EPYC).", "Together these used 3.0 vCPU-hours.", "Its runs, timed or not, include those on its pure end members."]}}